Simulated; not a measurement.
{"film": "amorphous In–Zn oxide (In:Zn = 5:1)", "defect": "one F in place of an O", "series": "F atoms in place of O in amorphous In–Zn oxide (In:Zn = 5:1), from site to site", "method": "Plane-wave PAW DFT in our DFT code, at the one k-point (¼, ¼, ¼) and at the film's own fixed lattice. r²SCAN found the structures, with the middle of a smooth cutoff at 330 eV in the searches and then at 540 eV. HSE06, DD-PBE0 and HISS are single points at those structures, at 510 eV. DD-PBE0 has 1/ε∞ = 0.244 of exact exchange, by the film's calculated ε∞, and HISS is a double range-separated hybrid. An even number of electrons was relaxed without spin, and then tested for a lower magnetic state in r²SCAN, but not in the hybrids. \"HSE06, relaxed\" is no single point, but has each structure converged again in HSE06. At each charge DFT relaxed starting structures about the site. Where a first round of those gave a form of the wanted sort, with an even number of electrons, a learned potential proposed more. The lowest form of that sort was taken, which needn't be the lowest in the cell. Where hops were searched, it then settled, step by step, into any lower minimum that it reaches with its charge kept, either over less than 0.2 eV or, if that minimum is no hop away, by a way no higher than its lowest hop. The film wasn't annealed about it. At +1 it's the ion F⁻ at the chosen O's site, or within 2.5 Å of it. At −1, r²SCAN searched for a form that traps two further electrons on metals, of which one lies within 4.2 Å of that site or of the ion. Where there is none, or the level (+1/−1) lies over the conduction edge, it's a shallow donor as far as this search shows, and any such trap is at most metastable. Its starts had the ion at or beside its site, so that form and level are for an ion that has had no time to diffuse away. Parting into a neutral vacancy and a distant ion is often lower, and is estimated apart, where both were calculated. That adds the vacancy's formation energy to that of the added ion that is its cell's lowest in r²SCAN, with no interaction or barrier. Charge 0 wasn't searched, since all three traps of one electron that we tested gave it to the band in a larger cell. A formation energy has the Fermi level at the same method's conduction edge, counts F from ½F₂ and O from ½O₂ at rest, and has Kumagai and Oba's correction for a charge's images. A level (q/q′) is the Fermi level at which those charges' lowest forms tie. Unless they say otherwise, levels are counted from the same method's conduction edge in the perfect cell, with its atoms at rest, so a positive one is in the band. The valence edge is that cell's highest filled level, and a level under it means that the holes would rather be in the band. Two charges' forms may lie at different places, and what is calculated from both then includes the energy of that move. The edges are from a 2×2×2 mesh through Γ. Electrons that spread over more than a quarter of the atoms are the band's, and give no value. Atoms' charges and spins, lengths and harmonic wavenumbers are r²SCAN's, the last with all but the defect's own atoms held. A free energy adds the ideal gases, those atoms' modes and an O₂'s spin states, less the chosen O's three modes for each O of the film that those atoms include or replace, and no other change in the film's vibrations or edges. To see whether the glass itself had relaxed, each of r²SCAN's forms was undone and relaxed, which can miss a gain. A form one hop away wasn't, and may include one. It's the end of a hop that was recorded, and others may end lower. In, Ga and Zn count as bonded to O, F or N within 2.65, 2.35 and 2.5 Å, and to Cl within 0.35 more. Two anions are bonded within 2.1 Å, or 2.3 with Cl. A metal's count of O leaves out an added O₂. Its bond to O is broken or made if it passes that length by 0.15 Å on both sides. Coordinates are in Å from the middle of the defect's anions, or from the O that has most of a lone hole, as are a form's distances to the chosen site and to other forms. The film's change leaves out any atom that is added or taken out, with its bonds.", "film's_making": "The film is modelled by 7 cubic, periodic and stoichiometric cells of 174 atoms, with no surface and no hydrogen of their own. A learned potential cooled each from a melt, at 30 K/ps from 1,900 to 700 K, at no pressure. Most compositions were cooled more slowly, but those like this one then tend to crystallise. 1 more of this film's cells was dropped for beginning to crystallise. r²SCAN relaxed the cells to zero pressure, though a cube keeps a shear stress of about 1 GPa, and aged them: it put a vacancy (neutral, and +2) or a proton at each O, or a hydride beside each metal atom, relaxed, undid that and relaxed again, and kept any form that was over 0.04 eV lower with no O–O or metal–metal bond. A wider search can still find lower ones. A sputtered or ALD film isn't made so, and its structure may differ.", "known_errors": "At 30 sites of ten such defects in three compositions, r²SCAN's search was repeated with up to twice the starts and other random shakes. Of their 55 forms, 51 kept their energy within 0.05 eV. The other four differed by 0.3 to 0.5 eV (20 to 35% of r²SCAN's mean gap), two each way, so a search can miss a lower form. The two that fell were among the five traps beside F or Cl, so the level (+1/−1) may well be too high, there by 0.15 eV. In cells four times as large, relaxed again in r²SCAN at the lower cutoff and with no new search, 55 formation energies moved by 0.13 eV, and 39 levels by 0.12 (root mean squares; both about 9% of that gap). Those of charged added O, of two holes and of two trapped electrons moved by up to 0.5. At the same structures, 16 r²SCAN levels differed in VASP by 0.04 eV, and 47 formation energies by 0.08 (root mean squares; 3 and 6% of that gap). From each method's conduction edge, 27 two-electron levels of added O, and of N, F or Cl in an O's place, lay on average 0.60 eV higher in r²SCAN than in the RPA with G₀W₀'s edge, and 0.42 higher in HSE06 (20 and 14% of G₀W₀'s gap). DD-PBE0's and HISS's differed from the RPA's by 2 and 4% of it (root mean squares).", "lab_check": "No energy or level of this defect in an amorphous film was compared with a measurement, so those and their trends with composition are unchecked. In crystals, the enthalpies of making ZnF₂ and GaF₃ from their metals' oxides and F₂, with O₂ given off, were compared with measured ones, at 298 K and with r²SCAN's harmonic modes. HSE06's were 2.5% off (0.05 eV for each F; a root mean square), within our bar of 0.2 eV, r²SCAN's and DD-PBE0's 3%, and HISS's 6%. In crystalline In₂O₃ and ZnO, r²SCAN's search found no form that traps further electrons. That agrees with measured films of In₂O₃ and (Mg,Zn)O, in which F is a shallow donor, though most of their F gives no carrier. HSE06's gap of amorphous InGaZnO₄ is 21% under measured ones, and DD-PBE0's and HISS's are 8 to 9% over.", "cell": {"atoms": "In60 Zn12 O102", "side_Å": 13.24, "film's_density_g/cm³": 6.63}, "site": "cell 6, site 158 (InZn2), an O that was chosen at random, apart from its cell's others", "that_O_in_the_perfect_film": {"its_metals_(and_how_many_O_each_has)": "Zn at 1.87 Å (4 O), Zn at 1.91 Å (4 O), In at 2.03 Å (6 O)", "Bader_charge_e": -1.27, "electron's_potential_energy_over_the_mean_at_O_eV": 0.28, "atoms_within_3.5_Å_of_it_xyz": "O 0.00 0.00 0.00; Zn -1.59 0.00 -0.98; Zn 0.84 -1.62 0.56; In -0.25 1.30 1.54; O 1.22 1.82 -1.92; O 1.79 -2.01 -1.17; O -0.63 -2.73 1.07; In 2.09 -0.24 -2.14; O 0.06 3.06 0.40; O -0.61 -0.49 3.02; O -2.12 1.76 -1.51; O 1.93 1.67 1.85; O -2.03 -1.57 -1.96; O 3.23 0.59 -0.47; O 2.55 -1.63 1.54; O -2.43 1.79 1.72"}, "cell's_gap_eV": {"r²SCAN": 1.03, "HSE06": 2.03, "DD-PBE0": 2.66, "HISS": 2.93, "HSE06, relaxed": 2.12}, "calculated_static_permittivity_in_the_correction": 15.4, "charges": [{"charge": "+1", "starting_structures": "33", "it_is": "a fluoride ion", "its_anions": [{"atom": "F", "its_metals_(and_how_many_O_each_has)": "Zn at 2.04 Å (3 O), Zn at 2.09 Å (3 O), In at 2.12 Å (5 O)", "Bader_charge_e": -0.79}], "from_the_chosen_site_Å": 0.14, "film's_change": {"furthest_move": "O by 1.19 Å", "move_over_0.5_Å": "4 O and 1 Zn", "bonds_broken": "4 In–O and 1 Zn–O", "bonds_made": "2 In–O and 1 Zn–O"}, "atoms_within_3.5_Å_xyz": "F 0.00 0.00 0.00; Zn 0.94 -1.74 0.52; Zn -0.80 0.32 -1.90; In -0.13 1.56 1.43; O -0.64 -2.60 1.13; O 1.82 -1.95 -1.23; O 0.38 2.94 -0.08; O 0.79 1.20 -2.60; O -1.77 -1.34 -2.02; O -0.38 0.13 3.00; O -2.07 1.77 -1.66; O 2.03 1.75 1.78; In 2.30 -0.32 -2.36; O 3.23 0.71 -0.63; O 2.64 -1.57 1.43; O -2.26 1.95 1.65", "its_own_atoms'_wavenumbers_cm⁻¹": [394, 329, 148], "formation_energy_eV": {"r²SCAN": -2.06, "HSE06": -1.95, "DD-PBE0": -1.67, "HISS": -1.66, "HSE06, relaxed": -1.9}, "of_which_the_images'_correction_in_r²SCAN_eV": 0.08, "to_add_for_a_free_energy_eV": {"against": "1 bar of F₂ and 0.2 bar of O₂", "100 °C": -0.07}}, {"charge": "−1", "starting_structures": "37, of which 29 shared their charge with a band, or had no bond to hold it", "it_is": "a fluoride ion, with two electrons trapped near it", "its_anions": [{"atom": "F", "its_metals_(and_how_many_O_each_has)": "Zn at 2.03 Å (3 O), Zn at 2.08 Å (3 O), In at 2.15 Å (5 O)", "Bader_charge_e": -0.79}], "trapped_electrons": {"of_the_highest_filled_level": "In with 4 O has 26% (and gains 0.83 e), In with 5 O has 5% (and gains 0.11 e)", "closest_of_those_metals": "In–In at 3.44 Å, against 3.81 in the perfect film"}, "from_the_chosen_site_Å": 0.17, "film's_change": {"furthest_move": "O by 2.69 Å", "move_over_0.5_Å": "4 O and 1 Zn", "bonds_broken": "4 In–O and 1 Zn–O", "bonds_made": "4 In–O and 1 Zn–O"}, "atoms_within_3.5_Å_xyz": "F 0.00 0.00 0.00; Zn 0.98 -1.71 0.50; Zn -0.79 0.27 -1.90; In -0.04 1.46 1.57; O 0.61 2.73 -0.04; O -0.79 -0.69 2.73; O -0.53 -2.74 0.89; O 1.83 -1.96 -1.29; O 0.75 1.25 -2.65; O -1.74 -1.39 -2.07; O -2.01 1.77 -1.65; O -2.15 1.92 1.64; In 2.29 -0.34 -2.43; O 2.69 -1.49 1.39; O 3.26 0.72 -0.83", "its_own_atoms'_wavenumbers_cm⁻¹": [367, 335, 157], "trapped_electrons'_Kohn–Sham_level_from_the_conduction_edge_eV": {"r²SCAN": -0.04, "HSE06": -0.48, "DD-PBE0": -1.07, "HISS": -0.92, "HSE06, relaxed": -0.56}, "formation_energy_eV": {"r²SCAN": 1.11, "HSE06": 0.96, "DD-PBE0": 0.68, "HISS": 0.76, "HSE06, relaxed": 0.89}, "of_which_the_images'_correction_in_r²SCAN_eV": 0.08, "to_add_for_a_free_energy_eV": {"against": "1 bar of F₂ and 0.2 bar of O₂", "100 °C": -0.07}}], "between_the_charges'_forms_in_r²SCAN_Å": {"+1 and −1": 0.1}, "levels_from_the_conduction_edge_eV": {"(+1/−1)": {"r²SCAN": 1.58, "HSE06": 1.45, "DD-PBE0": 1.17, "HISS": 1.21, "HSE06, relaxed": 1.39}}, "stablest_of_these_charges_at_the_conduction_edge,_before_any_hop": {"r²SCAN": "+1", "HSE06": "+1", "DD-PBE0": "+1", "HISS": "+1", "HSE06, relaxed": "+1"}, "those_methods_agree_on_it": true, "formation_energy_of_this_site's_bare_vacancy,_before_any_settling_elsewhere,_by_charge_eV": {"+2": {"r²SCAN": 2.32, "HSE06": 2.41, "DD-PBE0": 2.98, "HISS": 3.47, "HSE06, relaxed": 2.49}, "0": {"r²SCAN": 2.97, "HSE06": 2.8, "DD-PBE0": 2.8, "HISS": 3.24, "HSE06, relaxed": 2.8}}, "energy_of_filling_it_from_½F₂,_with_electrons_at_the_conduction_edge_eV": {"from charge 0 to +1": {"r²SCAN": -5.03, "HSE06": -4.74, "DD-PBE0": -4.46, "HISS": -4.9, "HSE06, relaxed": -4.7}, "from charge +2 to +1": {"r²SCAN": -4.38, "HSE06": -4.36, "DD-PBE0": -4.65, "HISS": -5.13, "HSE06, relaxed": -4.39}}, "if_it_parts_into_that_vacancy_and_a_distant_ion": {"added_ions_compared_in_this_cell": 2, "formation_energy_of_the_lowest_at_−1_eV": {"r²SCAN": -2.95, "HSE06": -2.83, "DD-PBE0": -3.12, "HISS": -3.58, "HSE06, relaxed": -2.87}, "its_sum_with_the_neutral_vacancy's_eV": {"r²SCAN": 0.03, "HSE06": -0.03, "DD-PBE0": -0.32, "HISS": -0.34, "HSE06, relaxed": -0.07}, "that_sum_over_the_searched_form_at_−1_eV": {"r²SCAN": -1.08, "HSE06": -0.99, "DD-PBE0": -1.01, "HISS": -1.1, "HSE06, relaxed": -0.96}, "level_(+1/−1)_with_that_sum,_from_the_conduction_edge_eV": {"r²SCAN": 1.04, "HSE06": 0.96, "DD-PBE0": 0.67, "HISS": 0.66, "HSE06, relaxed": 0.92}}, "notes": ["At charge −1, in r²SCAN, the highest filled level lies over the conduction edge or within 0.3 eV of it, so in a larger cell the band may take its electrons.", "At charge −1, the film doesn't go back once the defect is undone, but in r²SCAN stays 0.06 eV over where it began.", "In r²SCAN, HSE06, DD-PBE0, HISS and relaxed HSE06 it's a shallow donor here, unless the ion can leave its site behind, and this form at −1 is at most metastable."], "note_on_the_runs": "A run of rough relaxations has up to four, with the time of all and the steps of the longest.", "run_times": ["rough r²SCAN relaxations of a search, in our DFT code, 37 runs (174 atoms): 86 to 1,652 s each on 4 vCPUs (AMD EPYC, Intel Xeon).", "relaxations with a learned potential, and not DFT (174 atoms): 6 s on one shared H100.", "r²SCAN relaxation and single point, in our DFT code, 5 runs (174 atoms): 185 to 808 s each on 8 vCPUs (AMD EPYC, Intel Xeon).", "single points in HSE06, DD-PBE0, HISS, with the search for lower states, in our DFT code, 3 runs (174 atoms): 40 to 52 s each on one H100.", "HSE06 relaxation and single point, in our DFT code, 3 runs (174 atoms): 23 to 25 s each on one H100.", "r²SCAN force constants by finite differences, in our DFT code, 3 runs (174 atoms): 295 to 773 s each on 8 vCPUs (Intel Xeon).", "the molecule F₂ in each method, with its modes, in our DFT code (2 atoms): 262 s on 8 vCPUs (AMD EPYC 9755).", "the molecule O₂ in each method, in our DFT code (2 atoms): 76 s on one H200.", "rough r²SCAN relaxations of a search, in our DFT code (174 atoms): 41 s on 8 vCPUs (AMD EPYC).", "single points in r²SCAN, HSE06, DD-PBE0, HISS, with the search for lower states, in our DFT code (174 atoms): 137 s on one H100.", "single points in HSE06, with the search for lower states, in our DFT code (174 atoms): 40 s on one H100."]}